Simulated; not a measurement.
{"formula": "Ra2Yb(BO3)2", "space_group": "C2/m", "property": "orbital make-up of the electronic states", "method": {"name": "r²SCAN, with Löwdin's projections of the states", "program": "our DFT code", "known_error": "In our tests on 61 crystals, our DFT code and VASP agreed within 0.05 eV on a centre and 1 point on a share nine times in ten, but another choice of orbitals often changes a share by 10 to 60% of itself, and typically moves a centre by 0.1 eV, or by 0.3 for an early metal's d and 0.7 for a metal's p."}, "notes": ["Our DFT code projects the states on free atoms' orbitals, made orthogonal by Löwdin's method, and our own script averages over energy, so counts and shares are approximate.", "A shell's centre is the mean energy of the middle 80% of its filled states, over all its element's atoms, and its marks are the means around their 10% and 90% points. Its count includes its share of the bonds, so a formally empty shell has one too.", "What a shell has below the lowest energy that is counted, as in the 2s bands of N, O and F, is left out, so its count can be short.", "Energies are from the Fermi level, and states are counted down to −12 eV. A shell may have gaps between its marks, so its centre is a mean and needn't be a level. Weight in a distant band can pull a mark far out, and the centre too.", "Densities of states are of both spins, and are converged to about 5%, except beside narrow peaks and in dips. Those at the Fermi level are averaged over about 0.1 eV, so beside a steep edge they take in its tail.", "Most metals' empty p shells aren't projected on, so their neighbours' counts and shares take in part of that weight.", "The empty d shell of Ra is projected on for the shares, and not for the counts.", "The d shells of Ra and Yb are wide enough to take in part of the neighbours' states, so their weight in the filled states and at the Fermi level can be too high.", "These states are calculated without spin–orbit coupling, which would split Yb 4f.", "The remaining notes are on the crystal's structure and ground state.", "Nearly all the compounds of Ra from which the hull is built are copies of like elements' compounds, so a missing competing phase is likelier than usual.", "r²SCAN binds trivalent Yb too weakly, by about 0.6 eV for each Yb atom beyond its usual error, and divalent YbCl₂ by 0.4, in our tests against measurement."], "caution": "The crystal's structure or ground state is in some doubt; see the notes after the results.", "values": {"filled_shells": {"Yb 5d": {"electrons_per_atom": 0.9, "centre_eV": -7.32, "lower_mark_eV": -9.8, "upper_mark_eV": -5.4}, "Yb 4f": {"electrons_per_atom": 13.9, "centre_eV": -0.08, "lower_mark_eV": -0.1, "upper_mark_eV": 0.0}, "B 2p": {"electrons_per_atom": 1.0, "centre_eV": -8.51, "lower_mark_eV": -9.1, "upper_mark_eV": -7.5}, "O 2p": {"electrons_per_atom": 5.0, "centre_eV": -6.87, "lower_mark_eV": -9.5, "upper_mark_eV": -5.2}}, "states_at_the_fermi_level_per_eV_per_atom": null, "mean_states_per_eV_per_atom_in_ranges_from_the_fermi_level": {"−1.5 to 0 eV": 0.85, "−0.3 to 0 eV": 4.24, "0 to 0.3 eV": 0.013, "0 to 1.5 eV": 0.14}, "shares_at_the_fermi_level_percent": {"Yb 4f": 98, "O 2p": 1, "Ra 6d": 1}, "states_at_the_fermi_level_per_eV_per_atom_of_its_element": null}, "structure": {"cell": {"a": 9.862, "b": 5.543, "c": 6.782, "beta": 119.33}, "sites": [["Ra", "4i", 0.2142, 0, 0.6828], ["Yb", "2a", 0, 0, 0], ["B", "4i", 0.4301, 0, 0.2386], ["O", "4i", 0.2748, 0, 0.1828], ["O", "8j", 0.0077, 0.2835, 0.2615]], "relaxed_in": "r²SCAN", "starting_structure": "a guess, made by putting other elements into another crystal's structure, with its cell estimated from like compounds, by learned potentials and a fit to DFT's volumes"}, "ground_state": {"method": "r²SCAN", "program": "our DFT code", "energy_above_hull_meV_per_atom": 0, "magnetic_order": "none"}, "notes_on_the_results": {"notes": ["No value is given for the states at the Fermi level, since the states vary too steeply with energy there for an average to describe them.", "Within 1.5 eV of the Fermi level the density of states, per eV and atom and averaged over about 0.1 eV, is highest (5.89) at −0.10 eV. It stays above half of that from −0.18 to +0.03 eV. Unaveraged, it is under 0.002, as in a gap or a very light band, from about −4.75 to −0.20 eV.", "The remaining notes are on the crystal's structure and ground state.", "r²SCAN puts ytterbium's filled 4f states too high, which often closes a gap. In that functional the crystal's electrons nearly fill whole bands, so the real one may well be a semiconductor."]}, "run_times": {"this_property": ["Our DFT code, r²SCAN single point with density of states, 2 runs (11 atoms, 9×9×9 k-mesh, 16×16×16 k-mesh for the density of states): 1.7 to 2.2 min each on 16 vCPUs (Intel Xeon).", "Of these, the runs added for the analysis of the shells (methods run: r²SCAN) used 35 vCPU-minutes.", "Of these, the runs added for the analysis of the Fermi level (methods run: r²SCAN) used 27 vCPU-minutes.", "A calculation may also rest on runs that weren't added for it."]}}